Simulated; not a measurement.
{"formula": "Li2AgSbBr6", "space_group": "R3", "property": "Mössbauer parameters", "of": {"nucleus": "121Sb"}, "method": {"name": "r²SCAN+rVV10", "program": "dft", "known_error": "In our tests its isomer shifts missed 16 measured ones by 0.5 mm/s on average, and its quadrupole couplings missed 83 measured ones of various elements, three of them Sb's, by 10% in the median."}, "notes": ["The parameters are for atoms at rest. Velocities are for the γ ray of 37.13 keV. The coupling is eQVzz, for the ground level's tabulated quadrupole moment Q of −543 mb (Stone, IAEA, INDC(NDS)-0833, 2021).", "The isomer shift is against InSb, from the density at the nucleus by a straight line that is fitted to the measured shifts of 16 sites. In our tests that line put InSb itself at +0.47 mm/s, and not at zero. How well it ranks similar crystals hasn't been tested.", "Spin–orbit coupling is left out, which can move the gradients at and beside Sb. In our tests it moved some heavy elements' by next to nothing, and Bi's in Bi₂Se₃ by over half.", "The remaining notes are on the crystal's structure and ground state.", "r²SCAN+rVV10 puts Cu's and Ag's filled d levels too high, so such a compound's gap is typically 1 to 2 eV too narrow, and can close."], "values": {"sites": {"Sb": {"isomer_shift_mm_per_s": -9.65, "quadrupole_coupling_mm_per_s": -0.04, "Vzz_1e21_V_per_m2": 0.088, "asymmetry": 0, "Vzz_axis": "along c"}}}, "structure": {"cell": {"a": 6.923, "c": 19.027}, "sites": [["Li", "3a", 0, 0, 0], ["Li", "3a", 0, 0, 0.4866], ["Ag", "3a", 0, 0, 0.19], ["Sb", "3a", 0, 0, 0.6776], ["Br", "9b", 0.0133, 0.321, 0.0867], ["Br", "9b", 0.0063, 0.6403, 0.2524]], "relaxed_in": "r²SCAN+rVV10", "starting_structure": "a calculated one from the Alexandria database"}, "ground_state": {"method": "r²SCAN+rVV10", "program": "dft", "energy_above_hull_meV_per_atom": 21, "magnetic_order": "none"}, "notes_on_the_results": {"notes": ["By Löwdin's projections, Sb's valence shell holds 1.96 s and 2.12 p electrons, of which the p orbital along the axis of Vzz holds 0.71 electrons, and the two across it 0.71 each on average. These counts move charge from anions to cations, so they compare only between sites with like neighbours, and to about 0.03 electron. In our tests an imbalance of under 0.2 electron followed the gradient poorly. In a few test crystals an s electron was worth about −19 mm/s of shift, and a p electron +1."]}, "run_times": {"this_property": ["r²SCAN+rVV10 single point with electric field gradients (10 atoms, 196 k-points): 46 s on 4 vCPUs (Intel Xeon).", "r²SCAN+rVV10 single point (10 atoms, 196 k-points): 64 s on 4 vCPUs (Intel Xeon).", "Together these used 7.3 vCPU-minutes."]}}